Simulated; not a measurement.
{"formula": "Cs2ZrCl6", "space_group": "Fm-3m", "property": "Seebeck coefficient against doping and temperature", "of": {"carriers": "electrons"}, "method": {"name": "Boltzmann equation at a constant relaxation time, on r²SCAN's bands with spin–orbit coupling and without rVV10", "program": "The DFT code and BoltzTraP2 26.3.1", "known_error": "In our only tests with gaps over 1 eV in r²SCAN, on three oxides and TiCoSb, whose gaps reach 2.2 eV, it fell short of all 14 measured coefficients, typically by a third."}, "notes": ["BoltzTraP2 interpolated the bands from 29 k-points that symmetry leaves distinct, and misses further points near the edges by about 1 meV.", "Each mass is that of one parabolic band with as many electrons and the same conductivity or Seebeck coefficient.", "While one sign of carrier conducts, the coefficient depends on how the relaxation time changes with energy, and not on its length. The second set of values has scattering in proportion to the density of states, which in doped crystals missed measurements by more, nearly always falling short, and sometimes had the wrong sign.", "Doping only moves the Fermi level in the static crystal's bands, which is crude at 10²¹ per cm³. Phonon drag and polarons are left out, and whether the crystal can be so doped or so heated isn't calculated.", "The remaining notes are on the crystal's structure and ground state.", "The gap of a halide in r²SCAN+rVV10 is typically 25 to 35% too narrow, by our tests."], "caution": "Some of these results are doubtful; see the notes after them.", "values": {"net_doping_per_cm3": [1e+18, 1e+19, 1e+20, 1e+21], "seebeck_coefficient_microvolt_per_K": {"300 K": [-743, -545, -346, -148], "600 K": [-791, -593, -394, -195], "900 K": [-819, -620, -422, -222]}, "seebeck_coefficient_with_scattering_by_density_of_states_microvolt_per_K": {"300 K": [-720, -522, -324, -128], "600 K": [-773, -575, -376, -177], "900 K": [-805, -607, -408, -210]}, "conductivity_over_relaxation_time_1e18_per_ohm_m_s": {"300 K": [0.0096, 0.096, 0.95, 8.7], "600 K": [0.0066, 0.066, 0.65, 6.0], "900 K": [0.0048, 0.048, 0.48, 4.4]}, "fermi_level_above_the_conduction_band_bottom_eV": {"300 K": [-0.17, -0.11, -0.05, 0.02], "600 K": [-0.39, -0.27, -0.15, -0.02], "900 K": [-0.63, -0.45, -0.27, -0.08]}, "conductivity_mass_in_electron_masses": {"300 K": [2.9, 3.0, 3.0, 3.2], "600 K": [4.3, 4.3, 4.3, 4.7], "900 K": [5.9, 5.9, 5.9, 6.4]}, "seebeck_mass_in_electron_masses": {"300 K": [6.9, 6.9, 6.8, 6.0], "600 K": [5.0, 5.0, 5.0, 4.6], "900 K": [4.1, 4.1, 4.1, 3.9]}, "highest_power_factor_over_relaxation_time_1e10_W_per_m_K2_s": {"300 K": 20, "600 K": 23, "900 K": 22}, "doping_at_that_power_factor_per_cm3": {"300 K": 7e+20, "600 K": 1e+21, "900 K": 1e+21}, "seebeck_coefficient_at_that_power_factor_microvolt_per_K": {"300 K": -184, "600 K": -195, "900 K": -222}, "gap_of_these_bands_eV": 4.03}, "structure": {"cell": {"a": 10.312}, "sites": [["Cs", "8c", 0.25, 0.25, 0.25], ["Zr", "4a", 0, 0, 0], ["Cl", "24e", 0.24, 0, 0]], "relaxed_in": "r²SCAN+rVV10", "starting_structure": "a measured one from the Crystallography Open Database"}, "ground_state": {"method": "r²SCAN+rVV10", "program": "dft", "energy_above_hull_meV_per_atom": 0, "magnetic_order": "none"}, "notes_on_the_results": {"notes": ["The bands have a gap of 4.03 eV, against a gap of 4.05 eV without spin–orbit coupling.", "Within 0.3 eV of their bottom, the conduction bands have minima at X (one valley), at Γ (one valley, 0.01 eV higher) and at Γ (one valley, 0.08 eV higher). Valleys with a barrier of under 15 meV between them count as one.", "The highest power factor is sought among the dopings of 10¹⁷ to 10²¹ per cm³ that give the coefficient the carriers' own sign, and leave the Fermi level within 0.5 eV of the gap. At 600 and 900 K it is still rising at one of those limits."]}, "run_times": {"this_property": ["r²SCAN single point, 2 runs (9 atoms): 5 s (4×4×4 k-mesh) and 6 s (5×5×5 k-mesh) on 4 vCPUs (AMD EPYC).", "r²SCAN single point with band energies, 2 runs (9 atoms, 4×4×4 k-mesh): 6 s (bands at 6 k-points) and 8 s (bands at 21 k-points) on 4 vCPUs (AMD EPYC).", "r²SCAN+SOC single point with band energies, 2 runs (9 atoms, 4×4×4 k-mesh): 7 s (bands at 10 k-points) and 14 s (bands at 43 k-points) on 16 vCPUs (AMD EPYC).", "BoltzTraP2, band interpolation and Boltzmann transport (9 atoms, 12 bands, 29 irreducible k-points): 5 s on 4 vCPUs (AMD EPYC).", "BoltzTraP2, band interpolation and search for valleys (9 atoms, 12 bands, 29 irreducible k-points): 3 s on 4 vCPUs (AMD EPYC).", "Together these used 7.8 vCPU-minutes."]}}